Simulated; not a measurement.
{"formula": "GeAs4Se7", "space_group": "P-3m1", "property": "point defect", "of": {"defect": "Se vacancy", "site": ["Se", "2d", "1/3", "2/3", 0.6451]}, "method": {"name": "HSE06 supercell at one k-point, with the atoms held where r²SCAN+rVV10 left them after a search in PBEsol, and corrected for its size", "program": "VASP 6.6.1, with our DFT code for the band gap and the permittivities, our DFT code for the step to the valence-band top, and pydefect 0.10.1 for the correction", "known_error": "Seven anion vacancies' levels were 0.5 eV from measured ones on average. Any check of this hybrid's levels against measurement, here or in the notes, used r²SCAN's step from the supercell's highest filled level to the valence-band top. None was repeated with the hybrid's own step, which is used here. That step is calculated in our DFT code, and is taken to be the same in VASP."}, "caution": "Some of these results are doubtful; see the notes after them.", "values": {"host_band_gap_eV": 0.74, "stable_charges": [0], "further_charges_may_be_stable": true, "transition_levels": []}, "structure": {"cell": {"a": 3.799, "c": 21.958}, "sites": [["Ge", "1a", 0, 0, 0], ["As", "2d", "1/3", "2/3", 0.1562], ["As", "2d", "1/3", "2/3", 0.4207], ["Se", "1b", 0, 0, 0.5], ["Se", "2c", 0, 0, 0.2211], ["Se", "2d", "1/3", "2/3", 0.6451], ["Se", "2d", "1/3", "2/3", 0.9245]], "relaxed_in": "r²SCAN+rVV10", "starting_structure": "a calculated one from the Alexandria database"}, "ground_state": {"method": "r²SCAN+rVV10", "program": "our DFT code", "energy_above_hull_meV_per_atom": 59, "magnetic_order": "none"}, "notes_on_the_results": {"notes": ["Charges from +2 to 0 were calculated, in a supercell of 84 atoms whose images lie 10.1 Å apart. There, at one mean-value k-point, away from Γ, VASP relaxed nine defect structures with PBEsol, and then, with r²SCAN+rVV10, the best at each charge that the defect held. A relaxation stops, often at its first step in the second functional, once it is predicted to gain under 4 meV more in the first or 8 meV in the second, and that gain is counted. One that runs out of steps may have up to 50 meV left. The size correction (after Kumagai and Oba) uses a static permittivity taken as 20 to over 200 by axis. In our DFT code's perturbation theory with r²SCAN a polar vibration is imaginary, at 52i cm⁻¹, perhaps only for want of k-points, and that vibration is taken as real and very soft. That functional gives this crystal a direct gap of only 0.55 eV, so the permittivity is a rough one, from a coarse k-mesh that avoids the points of high symmetry. Of three sites it is on the one that is lowest at a charge of +2, by 0.00 and 0.08 eV in PBEsol. Its other charges were started only there, and on another site its levels may differ. Of the four sites that Se has, only three were calculated.", "VASP then ran HSE06 on three of the defect's structures and on the perfect cell, with the atoms held. Those are the states that were stable in r²SCAN or might become so, and the hybrid hasn't tested any other charge. The valence-band top is the perfect cell's highest level, moved by HSE06's own step from its k-point to the true top, and the gap of 0.7 eV is HSE06's by our DFT code. The step from the perfect cell's highest filled level to the valence-band top is 0.13 eV, by two HSE06 runs in our DFT code on r²SCAN+rVV10's structures: the perfect supercell at its one k-point, and the crystal's own cell on a k-mesh. Having only one k-point shifts that level, usually downwards through the exact exchange, and counting the step from it cancels that error.", "The defect is neutral at every Fermi level, with no level found in the gap. No positive state was found to be stable in the gap (though the crossing (+2/0) lies only 0.03 eV inside the valence band). No negative state was found to be stable in the gap.", "Counting from the valence-band top, the study from r²SCAN+rVV10's energies, in the same gap, has (+2/0) at 0.14 eV.", "At a charge of 0, its 3 nearest As (at first 2.63 Å away) move by up to 0.1 Å outwards and 0.7 Å inwards.", "No run was made at a negative charge, since the search stops where PBEsol shows no level of the defect's own for more electrons, so such a state isn't ruled out. Not every starting structure settled in the search for a distortion that traps an electron at a charge of +2, so a lower state at a charge of +1 may have been missed.", "The remaining notes are on the crystal's structure and ground state.", "At its size, the gap in r²SCAN+rVV10 is typically 20 to 40% too narrow, by our tests, and can be under half the real one."]}, "run_times": {"this_property": ["Our DFT code, r²SCAN single point, 2 runs (12 atoms): 8 s (36 k-points) and 18 s (200 k-points) on 4 vCPUs (Intel Xeon).", "Our DFT code, r²SCAN single point with band energies, 2 runs (12 atoms, 144 k-points): 16 s (bands at 60 k-points) and 30 s (bands at 15 k-points) on 4 vCPUs.", "Our DFT code, HSE06 single point with band energies (12 atoms, 98 k-points, bands at 5 k-points): 3.0 min on 16 vCPUs (Intel Xeon).", "Our DFT code, r²SCAN single point with band energies (12 atoms, 144 k-points, bands at 4 k-points): 7 s on 4 vCPUs (AMD EPYC).", "Our DFT code, r²SCAN DFPT permittivity and Born charges with their ground state (12 atoms, 36 k-points): 2.6 min on 16 vCPUs (Intel Xeon).", "Our DFT code, r²SCAN DFPT Γ-point phonons with their ground state (12 atoms, 36 k-points): 13 min on 16 vCPUs (Intel Xeon).", "pydefect, finite-size charge corrections, 16 runs: 3 to 12 s each on 4 vCPUs (AMD EPYC), summing to 90 s.", "Our DFT code, HSE06 single point of the perfect supercell for the step to the valence-band top (84 atoms, 1 k-point): 98 s on 16 vCPUs (Intel Xeon).", "Our DFT code, HSE06 single point with band edges for the step to the valence-band top (12 atoms, 128 k-points): 48 s on 16 vCPUs (Intel Xeon).", "Its runs, timed or not, include those on the perfect crystal, and the semilocal search for the defect's structures."]}}